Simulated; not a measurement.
{"property": "core-level binding energies and their shifts (XPS)", "surface": "bare C54-TiSi₂(001)", "species": "S (sulfur atom), adsorbed whole. It is bonded to 2 Si and 2 Ti of the surface.", "structure_from": "r²SCAN+rVV10 in our DFT code relaxed it, after a search with a learned potential. It's the lowest structure found in which the adsorbate stays whole, and its reactions, which may lead lower, weren't searched for. In that functional it lies at -5.52 eV from the clean slab and the free adsorbate.", "series": ["Core levels after adsorption of single atoms on bare C54-TiSi₂(001), changing the element", "Core levels after adsorption of S on bare silicides and aluminides, changing the compound"], "slab": "The slab was cut from the bulk crystal, with 4 atomic layers. The lowest 2 are held at the bulk's places. Here its cell has 32 Ti, 64 Si and S in all, on 1.57 nm², which makes 0.64 of the added species per nm². This four-layer slab takes a slight (2×1) distortion, which is calculated and not a measured one. The clean face is metastable, as a rearranged form of a slab of 96 atoms lies about 1.1 eV lower in r²SCAN+rVV10.", "definition": "A binding energy is the energy that takes one electron out of that atom's core shell, with the other electrons relaxed and the nuclei held, as in the main line of an X-ray photoelectron spectrum (XPS). It counts from the Fermi level. For a shift from a gas, the clean face's work function is added. A shift is this line less the other, so that a positive one is a higher binding energy. Its initial-state part is the change in the depth of the shell's Kohn–Sham level without a hole, and its final-state part is the rest, which is negative where the hole is better screened. Satellites, multiplets and vibrations are left out.", "method": "Plane-wave PAW DFT in VASP 6.6.1, in r²SCAN, RPBE and PBEsol, all on that one structure, with a cutoff of 450 eV, real-space projectors, Gaussian smearing of 0.15 eV, a Γ-centred 3×3 mesh, and the Coulomb kernel cut off across the vacuum. The PAW files are Ti_sv, Si_GW and S_GW. Each energy is the difference of two self-consistent total energies, with and without the hole (ΔSCF). The hole is spherical and has no spin, and the rest of the core is frozen. The runs have no spin. The electron goes to the Fermi level. Our own classical correction, for a charge and its mirror image with the calculated dipole, takes out the repulsion of the hole's periodic images. Charges are Bader's, from critic2, and count the hole's own. They're only a rough guide to a shift, since a hole makes its atom's basin swell, and the border between two atoms of one element moves easily. So a species' gain of Bader electrons overstates what the hole draws from the slab, most of all where its atom is bonded to the surface. A bond here is a distance within about 0.4 Å of the sum of two covalent radii.", "scale": "The calculation gives only differences, so each functional is made to match one measured line of each element, which no shift depends on: S 2p3/2 at 170.2 eV in H2S gas (as given by Jolly, 1980); Ti 2p3/2 at 453.8 eV from the Fermi level in titanium (as given by the X-Ray Data Booklet); Si 2p3/2 at 107.1 eV in SiH4 gas (our estimate from the 107.3 eV that Ozaki et al., 2016 give for Si 2p, which we take for the doublet's centre).", "known_errors": "Our lab check was on faces of metals, clean and with atoms or small molecules. r²SCAN missed 19 measured shifts of the substrate's own top atoms by 0.07 eV on average, or 20% of their mean size (RPBE by 0.06 eV and PBEsol by 0.06 eV), and by 0.1 at most, and had the right sign in 15 of the 15 of 0.2 eV or more. It missed 34 binding energies by 0.20 eV on average, or 0.05% (RPBE by 0.26 eV and PBEsol by 0.27 eV), and by 0.7 at most. In a change of those from one species or surface to another it missed by 0.29 eV, or 23% of the changes' mean size. That met our own marks. It had no case like this one, with such a species on this sort of substrate, so these values' errors may be larger. The scale of Ti is set in a metallic crystal, and carries over to other materials less well. On such scales r²SCAN's binding energies of gases were off from measurements by -0.1 to +0.1 eV for Sn, -1.2 to -0.3 eV for Ti, -1.1 to -0.3 eV for Cr, +0.3 to +0.4 eV for Fe and +0.2 to +0.9 eV for Co (at most 0.3%), and no other element was tested. A distance between such a line and another element's has that error too, and shifts between like compounds should be surer. On the molecules by which we chose the PAW files, r²SCAN's shifts differed on average from those of all-electron PySCF, whose whole core relaxes, by 0.29 eV for S (6%; 6 molecules; 0.05 eV in the final-state part alone), 0.09 eV for Ti (3%; 3 molecules; 0.10 eV in the final-state part alone) and 0.18 eV for Si (7%; 6 molecules; 0.11 eV in the final-state part alone). In tests on Al, Cu or Ru, a line moved by 0.02 eV on average and 0.07 at most with the holes twice as far apart, at the same coverage (6 holes, in PBEsol); by 0.01 eV on average and 0.02 at most with a finer k-mesh (6 holes, in PBEsol); by 0.04 eV on average and 0.14 at most with a cutoff of 600 eV and exact projectors (6 holes, in r²SCAN). At the top of a tall species the holes' distance moved one by 0.11 eV. No thicker slab of a metal was tested. No shift of a surface species from a free molecule was checked against measurements, and such a one also has the error of the face's vacuum level. The lines are for this coverage, and include the field of the species in the other cells. In three PBEsol tests outside metals, a quarter of the coverage moved a line by 0.14 to 0.37 eV, or 14 to 27% of the species' change to the vacuum level. A line also depends on its structure: bonds 0.02 Å shorter moved one molecule's Hf 4f by 0.22 eV.", "substrate": {"about": "Its own lines are of a hole in a supercell of 108 atoms of the bulk crystal, at the slab's calculated lattice. The scales' crystals have lattices of their own, so even a pure metal's line can differ a little from the one that sets its scale.", "binding_energy_eV": {"Ti 2p3/2": {"r²SCAN": 453.35, "RPBE": 453.39, "PBEsol": 453.36}, "Si 2p3/2": {"r²SCAN": 98.97, "RPBE": 99.08, "PBEsol": 99.16}}, "clean_face's_work_function_eV": {"r²SCAN": 3.76, "RPBE": 3.66, "PBEsol": 3.84}, "work_function_with_the_species_in_r²SCAN_eV": 3.79}, "lines": [{"line": "S 2p3/2", "atom": "S1", "which_is": "S, bonded to 2 Si and 2 Ti of the surface", "atoms_like_it_with_itself": 1, "bond_lengths_ang": {"surface Si": [2.23, 2.24], "surface Ti": [2.73, 2.75]}, "height_over_the_clean_face's_outermost_heavy_atom_ang": 1.3, "binding_energy_eV": {"r²SCAN": 162.47, "RPBE": 162.46, "PBEsol": 162.54}, "shifts": [{"from": "free H2S's S bonded to 2 H", "eV": {"r²SCAN": -3.97, "RPBE": -4.07, "PBEsol": -3.81}, "initial-state_part_in_r²SCAN_eV": 0.29, "final-state_part_in_r²SCAN_eV": -4.26}], "in_r²SCAN": {"bader_charge_without_and_with_the_hole_e": [-1.35, -0.93], "species'_gain_of_bader_electrons_with_the_hole": 0.57, "correction_for_the_hole's_images_already_included_eV": 0.0}}, {"line": "Ti 2p3/2", "atom": "Ti2", "which_is": "surface Ti bonded to 7 Si, and to S of the species", "atoms_like_it_with_itself": 1, "bond_lengths_ang": {"Si": "2.53 to 2.99", "species S": [2.75]}, "height_over_the_clean_face's_outermost_heavy_atom_ang": -0.1, "binding_energy_eV": {"r²SCAN": 453.85, "RPBE": 453.86, "PBEsol": 453.84}, "shifts": [{"from": "the substrate's own line", "eV": {"r²SCAN": 0.49, "RPBE": 0.47, "PBEsol": 0.48}, "initial-state_part_in_r²SCAN_eV": 0.91, "final-state_part_in_r²SCAN_eV": -0.42}], "in_r²SCAN": {"bader_charge_without_and_with_the_hole_e": [1.23, 0.84], "correction_for_the_hole's_images_already_included_eV": 0.0}}, {"line": "Si 2p3/2", "atom": "Si3", "which_is": "surface Si bonded to 2 Si and 3 Ti, and to S of the species", "atoms_like_it_with_itself": 1, "bond_lengths_ang": {"Si": [2.47, 2.51], "Ti": [2.52, 2.55, 2.73], "species S": [2.24]}, "height_over_the_clean_face's_outermost_heavy_atom_ang": -0.1, "binding_energy_eV": {"r²SCAN": 99.63, "RPBE": 99.68, "PBEsol": 99.77}, "shifts": [{"from": "the substrate's own line", "eV": {"r²SCAN": 0.66, "RPBE": 0.6, "PBEsol": 0.61}, "initial-state_part_in_r²SCAN_eV": 0.68, "final-state_part_in_r²SCAN_eV": -0.02}], "in_r²SCAN": {"bader_charge_without_and_with_the_hole_e": [0.02, -0.7], "correction_for_the_hole's_images_already_included_eV": 0.0}}, {"line": "Ti 2p3/2", "atom": "Ti4", "which_is": "surface Ti bonded to 8 Si, and to S of the species", "atoms_like_it_with_itself": 1, "bond_lengths_ang": {"Si": "2.51 to 3.05", "species S": [2.73]}, "height_over_the_clean_face's_outermost_heavy_atom_ang": -0.1, "binding_energy_eV": {"r²SCAN": 453.77, "RPBE": 453.79, "PBEsol": 453.76}, "shifts": [{"from": "the substrate's own line", "eV": {"r²SCAN": 0.42, "RPBE": 0.4, "PBEsol": 0.4}, "initial-state_part_in_r²SCAN_eV": 0.77, "final-state_part_in_r²SCAN_eV": -0.35}], "in_r²SCAN": {"bader_charge_without_and_with_the_hole_e": [1.24, 0.84], "correction_for_the_hole's_images_already_included_eV": 0.0}}, {"line": "Si 2p3/2", "atom": "Si5", "which_is": "surface Si bonded to 2 Si and 4 Ti, and to S of the species", "atoms_like_it_with_itself": 1, "bond_lengths_ang": {"Si": [2.41, 2.44], "Ti": [2.54, 2.6, 2.69, 3.05], "species S": [2.23]}, "height_over_the_clean_face's_outermost_heavy_atom_ang": -0.1, "binding_energy_eV": {"r²SCAN": 99.64, "RPBE": 99.69, "PBEsol": 99.78}, "shifts": [{"from": "the substrate's own line", "eV": {"r²SCAN": 0.66, "RPBE": 0.61, "PBEsol": 0.62}, "initial-state_part_in_r²SCAN_eV": 0.68, "final-state_part_in_r²SCAN_eV": -0.02}], "in_r²SCAN": {"bader_charge_without_and_with_the_hole_e": [-0.05, -0.81], "correction_for_the_hole's_images_already_included_eV": 0.0}}], "agreement_of_the_functionals": {"shifts_whose_sign_they_agree_on": 5, "shifts_whose_sign_they_disagree_on": 0, "their_mean_span": "0.08 eV, or 7% of the shifts' mean size"}, "clean_face's_top_atoms'_binding_energies_in_r²SCAN_eV": ["Si bonded to 2 Si and 4 Ti, 0.1 Å deep: 99.04", "Ti bonded to 8 Si, 0.1 Å deep: 453.74", "Ti bonded to 10 Si, 2.2 Å deep: 453.35", "Ti bonded to 10 Si, 2.1 Å deep: 453.68", "Si bonded to 2 Si and 5 Ti, 2.2 Å deep: 99.11"], "structure": {"about": "In Å, with z along the outward normal. The atoms with lines are numbered, and the rest of the species and the slab's nearest atoms follow.", "cell_ang": [[12.547, 0.0, 0.0], [-1.763, 12.492, 0.0], [0.0, 0.0, 18.0]], "atoms": ["S1 0.00 0.00 0.00", "Ti2 -1.85 1.51 -1.36", "Si3 1.35 1.10 -1.40", "Ti4 1.72 -1.60 -1.38", "Si5 -1.28 -1.12 -1.45", "Si -3.68 -0.85 -1.32", "Si -1.29 0.22 -3.49", "Si 3.67 0.26 -1.24", "Si 1.30 -0.30 -3.48", "Ti 2.91 3.08 -1.39", "Si -2.26 2.84 -3.47", "Ti -0.44 -2.42 -3.45", "Ti 0.47 2.27 -3.49", "Si 2.27 -2.91 -3.52", "Si 2.59 -4.02 -1.39", "Ti -2.69 -3.31 -1.38", "Si -0.09 3.59 -1.37", "Si -4.50 2.21 -1.38", "Si 4.45 -2.09 -1.33", "Si -2.72 4.21 -1.31", "Si 0.04 -3.90 -1.38", "Si 3.23 1.69 -3.48", "Si -3.16 -1.92 -3.50", "Ti -4.00 0.71 -3.44", "Ti 4.06 -0.86 -3.52"]}, "run_times": ["the ground state of a slab in VASP, in PBEsol and then RPBE and then r²SCAN (97 atoms): 2,179 s on 16 vCPUs (AMD EPYC).", "a core hole of a slab in VASP, in PBEsol and then RPBE and then r²SCAN, 5 runs (97 atoms): 1,803 to 3,160 s each on 16 vCPUs (AMD EPYC, Intel Xeon)."]}